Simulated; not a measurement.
{"formula": "MgNiPdGa", "space_group": "F-43m", "property": "relaxed structure and formation energy", "method": {"name": "r²SCAN", "program": "dft", "known_error": "On alloys and other crystals with few anions or none in our tests, it missed measured formation enthalpies by 0.05 eV per atom and volumes by 1.5% on average. Its competing phases and elements may have used any of our builds. Put on one zero, their energies agreed within 0.13 meV per atom in nine of ten, but about one magnetic run in fifty ended in another state."}, "notes": ["A learned potential took the relaxation's first steps, and DFT finished it. No distortion of lower symmetry was looked for, except any that an order of spins or orbitals brings, so the crystal may be unstable against one.", "The hull is built from a list of measured and predicted phases of these elements, in the same method. Most of those were relaxed by a learned potential and then loosely by DFT, which in a few left the potential's cell as it was.", "In our tests the cohesive energies of 22 transition metals missed by 0.4 eV per atom on average, and a compound carries its elements' errors in proportion.", "The states at the Fermi level are averaged over about 0.1 eV.", "Our list of phases has no other structure of this formula, so none was compared."], "values": {"formation_energy_eV_per_atom": -0.474, "energy_above_hull_meV_per_atom": 85, "cohesive_energy_eV_per_atom": 3.8, "band_gap_eV": 0.0, "states_at_fermi_level_per_eV_per_atom": 0.48, "unenhanced_sommerfeld_coefficient_mJ_per_K2_per_mol_of_atoms": 1.13, "density_g_per_cm3": 7.8, "volume_Å3_per_atom": 13.79, "magnetic_order": "none", "dimensions_of_bonding": 3, "is_polar": false, "nearest_neighbours_Å": {"Mg–Ni": 2.62, "Mg–Pd": 2.62, "Ni–Ga": 2.62}, "neighbours": {"Mg": "4 Ni at 2.62 Å, 4 Pd at 2.62 Å and 6 Ga at 3.02 Å", "Ni": "4 Ga at 2.62 Å, 4 Mg at 2.62 Å and 6 Pd at 3.02 Å", "Pd": "4 Mg at 2.62 Å, 4 Ga at 2.62 Å and 6 Ni at 3.02 Å", "Ga": "4 Ni at 2.62 Å, 4 Pd at 2.62 Å and 6 Mg at 3.02 Å"}, "lowest_mixture_of_other_formulas": [{"formula": "NiGa", "space_group": "P6/mmm", "share_of_atoms": 0.5, "formation_energy_eV_per_atom": -0.402, "structure_is_by_analogy": true}, {"formula": "MgPd", "space_group": "Pm-3m", "share_of_atoms": 0.5, "formation_energy_eV_per_atom": -0.717, "structure_is_from": "the Materials Project"}], "energy_above_that_mixture_meV_per_atom": 85}, "structure": {"cell": {"a": 6.042}, "sites": [["Mg", "4a", 0, 0, 0], ["Ni", "4c", 0.25, 0.25, 0.25], ["Pd", "4d", 0.75, 0.75, 0.75], ["Ga", "4b", 0.5, 0.5, 0.5]], "relaxed_in": "r²SCAN", "before_relaxation": {"source": "a calculated one from the Open Quantum Materials Database", "space_group": "F-43m", "cell": {"a": 6.113}, "sites": [["Mg", "4a", 0, 0, 0], ["Ni", "4c", 0.25, 0.25, 0.25], ["Pd", "4d", 0.75, 0.75, 0.75], ["Ga", "4b", 0.5, 0.5, 0.5]]}}, "notes_on_the_results": {"notes": ["The formation energy is relative to hcp Mg, ferromagnetic fcc Ni, fcc Pd (ferromagnetic in r²SCAN, unlike the real metal; the moments lower that metal by about 10 meV per Pd atom) and α-Ga.", "The NiGa in the mixture lies 41 meV per atom below a measured form, which is in space group Pm-3m (COD 1523760).", "No lower state came from starting with parallel or opposed spins."]}, "run_times": {"relaxation_and_ground_state": ["The learned potential PET-OMat, first guess at the structure, which DFT may not use (4 atoms): 7 s on 4 vCPUs (Intel Xeon).", "r²SCAN single point, 7 runs: from 5 s (4 atoms, 8×8×8 k-mesh, light settings) to 17 s (8 atoms, 256 k-points, spin-polarised, light settings) on 4 vCPUs (AMD EPYC), summing to 58 s.", "r²SCAN relaxation, 2 runs (4 atoms, 4 steps): 9 s (9×9×9 k-mesh) and 14 s (16×16×16 k-mesh) on 4 vCPUs (AMD EPYC).", "r²SCAN single point with band energies (4 atoms, 9×9×9 k-mesh, bands at 132 k-points): 7 s on 4 vCPUs (AMD EPYC).", "Together these used 6.3 vCPU-minutes."]}}